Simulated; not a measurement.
{"step": "Si–O + H₂O → Si–OH + H–O", "site": "one of the stack's own Si–O bonds", "place": "0.6 Å into the Si₀.₇₅Ge₀.₂₅ from interface 1, strained Si₀.₇₅Ge₀.₂₅(001) under SiO₂", "stack": "SiO₂ on strained Si₀.₇₅Ge₀.₂₅(001)", "series": ["the reactions of one bond (at Si104–O144, one of the stack's own Si–O bonds) in a stack of SiO₂ on strained Si₀.₇₅Ge₀.₂₅(001), by the reagent", "the step X–Y + H₂O → X–OH + H–Y (X and Y are the bond's own atoms), at the bonds of one interface in a stack of SiO₂ on strained Si₀.₇₅Ge₀.₂₅(001), at interface 1, strained Si₀.₇₅Ge₀.₂₅(001) under SiO₂"], "model": "The clean cell has 208 atoms and is 10.9 × 10.9 Å in the plane. It repeats 18 Å of Si₀.₇₅Ge₀.₂₅ and 12 Å of amorphous SiO₂, with no vacuum. In the plane the Si₀.₇₅Ge₀.₂₅ has r²SCAN's lattice constant of Si (a = 5.444 Å). The alloy is ordered, but its atoms that bond to the film's anions are all Si, and so are those that bear H. Its band edges are those of a 16-atom cell of another order, which in r²SCAN lay within 0.06 eV (about 10% of the gap) of the mean of six random 64-atom ones. The film is one small, fully bonded network of about 2.2 g/cm³, which stands in for the glass. The channel's atoms with one, two and three bonds to O number 2, 5 and 2 at interface 1, and 2, 5 and 0 at interface 2. The cell has the bonds of a model of SiO₂ on Si(001). That is one of 48 networks that were annealed by switching bonds under a model of springs, with six H atoms on chosen sorts of site. The learned potential PET-MAD relaxed the lowest, and r²SCAN chose among eight for a low energy, a clean gap, a small field in the channel and a usual density. The cell was aged until 47 anneals and pushes with PET-MAD proposed nothing that r²SCAN put 0.01 eV lower. r²SCAN then relaxed its atoms and its period. A real interface has many local structures, and this is only one. The disorder of so small a cell leaves a built-in field of about 0.5 V/nm in the film, in HSE06, which shifts its levels with depth. The alloy's order has two planes of pure Si and two of half Ge in turn, which a trend with depth will follow. The three planes beside interface 2 have no Ge.", "method": "Plane-wave PAW DFT in our DFT code, with waves that fade out about a cutoff of 510 eV and end at 561, the one k-point (¼, ¼, ¼) and 0.01 eV of Gaussian smearing. A model of springs sketched routes for this step, with its possible partners and the sides from which they meet. A learned potential followed those, and proposed 2 routes. The meta-GGA r²SCAN took a single point at each one's top, and relaxed the ends of each, with all atoms free in a fixed lattice. It ran a climbing-image nudged elastic band of five inner images on 2 of them, and the one with about the lowest top is given, with a preference for the named bonds and for low ends. The screened hybrid HSE06 then relaxed that route's ends and band again. The values in the double range-separated hybrid HISS are single points on HSE06's structures. The values in r²SCAN+rVV10 and the GGA RPBE are single points on r²SCAN's structures. The periodic images of each stage's fitted dipole are removed by this study's own model of layered dielectrics. Every functional's start, top and end were solved with a search for lower electronic states. This is one step at one site of one model, and another mechanism can be lower. The energies have no vibrations, tunnelling or temperature.", "known_errors": "Against 10 measured activation energies of H₂'s reaction with dangling bonds and of the H's loss, with zero-point terms, HSE06 was 0.35 eV off on average (16% of their size). That missed our marks, but beat predicting no change between like cases. The others' mean misses were: HISS 0.36 eV (17%), r²SCAN 0.39 eV (18%). At the Si and Ge of a channel, its barriers counted from H₂ in the gas were on average 0.33 eV too low (21%), and its energies to free an H atom 0.48 eV too high (18%). Some of the measured barriers count from H₂ dissolved in the oxide, which could move that first error by 0.1 eV (6%) either way. Those are all in Si, SiGe, SiC or SiO₂, and no other material's, passivant's or step's energy was checked. In 162 cases drawn at random, a wider search from another seed found a top over 0.1 eV lower in r²SCAN for 11, by up to 1.05 eV (65% of its barrier). In 124 cases, VASP's r²SCAN barrier on the same structures differed by 0.01 eV on average (0.9%).", "notes": ["In r²SCAN another route's end, with the products placed otherwise, lies 0.27 eV under this one's, so the barrier from there is that much higher."], "conventions": "The reaction energy is the end's less the start's. Each is this route's own local minimum, with the reactants or the products side by side, and their lowest form can lie well under it. Atoms keep their numbers in the clean stack, but for added ones and the site's own H, which follow those, and z runs across the layers. Each near atom is given in one periodic image, so a bond may cross the cell's edge. An IAO charge is an atom's charge in our DFT code's intrinsic atomic orbitals.", "bonds_in_HSE06": {"broken": ["Si104–O144", "O209–H211"], "formed": ["Si104–O209", "O144–H211"]}, "barrier_eV": {"HSE06": 1.58, "HISS": 1.71, "r²SCAN": 1.64, "r²SCAN+rVV10": 1.64, "RPBE": 1.54}, "reverse_barrier_eV": {"HSE06": 0.25, "HISS": 0.33, "r²SCAN": 0.21, "r²SCAN+rVV10": 0.21, "RPBE": 0.15}, "reaction_energy_eV": {"HSE06": 1.33, "HISS": 1.38, "r²SCAN": 1.43, "r²SCAN+rVV10": 1.44, "RPBE": 1.39}, "eV over the neutral site alone and H₂O in the gas": {"start": {"HSE06": 0.21, "HISS": 0.13, "r²SCAN": -0.07, "r²SCAN+rVV10": -0.29, "RPBE": 0.71}, "top": {"HSE06": 1.79, "HISS": 1.84, "r²SCAN": 1.57, "r²SCAN+rVV10": 1.35, "RPBE": 2.25}, "end": {"HSE06": 1.54, "HISS": 1.51, "r²SCAN": 1.36, "r²SCAN+rVV10": 1.14, "RPBE": 2.11}}, "agreement_of_the_functionals": {"spread_of_the_barrier": "0.17 eV, or 11% of HSE06's barrier", "all_give_the_reaction_energy_one_sign": true}, "paths": {"HSE06": {"distance_along_it_angstrom": [0.0, 0.91, 1.79, 2.59, 3.48, 4.11, 4.78], "uncorrected_energy_eV": [0.0, 0.07, 0.39, 0.92, 1.59, 1.37, 1.33], "lengths_angstrom": {"Si104–O144": [1.66, 1.68, 1.69, 1.71, 1.93, 2.21, 2.35], "Si104–O209": [3.65, 3.28, 2.87, 2.32, 1.86, 1.72, 1.7], "O144–H211": [2.49, 2.1, 1.92, 1.86, 1.17, 0.98, 0.98], "O209–H211": [0.96, 0.96, 0.97, 0.97, 1.21, 1.62, 1.62]}}, "r²SCAN": {"distance_along_it_angstrom": [0.0, 0.97, 1.69, 2.57, 3.44, 4.04, 4.68], "uncorrected_energy_eV": [0.0, 0.09, 0.34, 0.94, 1.65, 1.47, 1.43], "lengths_angstrom": {"Si104–O144": [1.67, 1.68, 1.69, 1.71, 1.93, 2.17, 2.31], "Si104–O209": [3.64, 3.27, 2.95, 2.37, 1.87, 1.73, 1.7], "O144–H211": [2.47, 2.07, 1.91, 1.81, 1.16, 0.99, 0.98], "O209–H211": [0.97, 0.97, 0.97, 0.97, 1.23, 1.62, 1.64]}}}, "hydrogen's_vibrations_in_r²SCAN": {"moving_atoms_with_all_others_held": ["H211"], "harmonic_modes_per_cm": {"start": [480, 1182, 3645], "top": ["579i", 1104, 1842], "end": [544, 1061, 3353]}, "zero_point_energy_to_add_eV": {"barrier": {"H": -0.146, "D": -0.104}, "reverse_barrier": {"H": -0.125, "D": -0.088}, "reaction_energy": {"H": -0.022, "D": -0.015}}}, "rates": {"about": "Estimates as (kT/h) exp(−barrier/kT), with any zero-point term above, and with no entropy or tunnelling. They are for atoms that already lie as at that end, so the supply of a reactant isn't in them. A barrier under 0.15 eV has none, nor has a path with no top between its ends, or an end that is held or that lies over a dip. The isotope ratio is from the harmonic partition functions of the modes above. An error of 0.1 eV is a factor of 18 at 125 °C, and of 6 at 400 °C.", "forward at 125 °C": {"log10_per_second": {"HSE06": -5.2, "HISS": -6.9, "r²SCAN": -6.0, "r²SCAN+rVV10": -6.0, "RPBE": -4.7}, "spread_in_decades": 2.2, "rate_over_that_with_D_for_every_moving_H": 4.0}, "forward at 400 °C": {"log10_per_second": {"HSE06": 2.4, "HISS": 1.4, "r²SCAN": 2.0, "r²SCAN+rVV10": 2.0, "RPBE": 2.7}, "spread_in_decades": 1.3, "rate_over_that_with_D_for_every_moving_H": 2.5}, "reverse at 125 °C": {"log10_per_second": {"HISS": 10.3}, "rate_over_that_with_D_for_every_moving_H": 3.3}, "reverse at 400 °C": {"log10_per_second": {"HISS": 11.6}, "rate_over_that_with_D_for_every_moving_H": 2.2}}, "electrons_in_HSE06": {"gap of Si₀.₇₅Ge₀.₂₅, eV": 0.91, "start": {"iao_charges": {"O209": -0.74, "H210": 0.39, "H211": 0.39, "Si104": 1.0, "O144": -0.89}}, "top": {"iao_charges": {"O209": -0.76, "H210": 0.38, "H211": 0.4, "Si104": 1.01, "O144": -0.85}}, "end": {"iao_charges": {"O209": -0.81, "H210": 0.38, "H211": 0.41, "Si104": 1.0, "O144": -0.84}}}, "ends_in_HSE06": {"start": [{"atom": "O209", "bonds_angstrom": {"H211": 0.961, "H210": 0.968}, "bond_angles_degrees": [104.8]}, {"atom": "H210", "bonds_angstrom": {"O209": 0.968}}, {"atom": "H211", "bonds_angstrom": {"O209": 0.961}}, {"atom": "Si104", "bonds_angstrom": {"O196": 1.638, "O144": 1.663, "Si96": 2.302, "Si89": 2.323}, "bond_angles_degrees": [106.2, 106.5, 107.7, 109.0, 110.6, 116.6]}, {"atom": "O144", "bonds_angstrom": {"Si101": 1.656, "Si104": 1.663}, "bond_angles_degrees": [140.0]}], "end": [{"atom": "O209", "bonds_angstrom": {"H210": 0.957, "Si104": 1.697}, "bond_angles_degrees": [120.5]}, {"atom": "H210", "bonds_angstrom": {"O209": 0.957}}, {"atom": "H211", "bonds_angstrom": {"O144": 0.976}}, {"atom": "Si104", "bonds_angstrom": {"O196": 1.661, "O209": 1.697, "Si96": 2.309, "Si89": 2.362}, "bond_angles_degrees": [95.0, 100.6, 103.6, 105.5, 110.0, 137.7]}, {"atom": "O144", "bonds_angstrom": {"H211": 0.976, "Si101": 1.641}, "bond_angles_degrees": [114.2]}]}, "near_atoms_in_HSE06_angstrom": {"start": {"H211": [-0.22, -1.16, 1.06], "O144": [0.19, 0.4, -0.83], "O209": [-0.29, -1.95, 1.61], "H210": [0.2, -1.74, 2.41], "Si104": [1.25, -0.71, -1.46], "Si101": [-0.87, 1.58, -1.33], "O174": [-2.42, -0.46, 0.9], "O171": [-1.34, 2.45, -0.04], "O173": [1.22, 1.73, 2.28], "O196": [1.92, -1.49, -0.18], "O169": [-1.08, 0.51, 2.95], "Si105": [-2.87, -1.85, 0.11], "Si122": [0.43, 0.82, 3.36], "Si96": [0.07, -2.26, -2.69], "O179": [1.22, -0.61, 3.42], "O197": [3.03, 1.69, 0.29], "Si135": [-2.53, 0.02, 2.44], "Ge103": [-1.25, -3.28, -0.96], "Ge93": [-2.6, 0.45, -2.59], "Si89": [2.72, 0.31, -2.94], "Si131": [2.47, -2.77, 0.66], "O204": [2.82, -2.21, 2.14], "Si134": [2.79, -0.93, 3.12], "O192": [3.45, 0.41, 2.5], "Si94": [0.2, 3.06, -2.8], "O191": [1.45, -4.03, 0.68], "O107": [3.77, 1.3, -2.17], "Si125": [-0.13, -4.4, 0.92], "O200": [-3.41, -2.87, 1.29], "O201": [-0.3, -4.35, 2.56], "O153": [-0.38, -3.48, 5.12]}, "top, those over 0.1 Å from the start": {"H211": [0.0, 0.0, 0.0], "O144": [0.18, 0.62, -0.97], "O209": [0.42, -1.07, 0.38], "H210": [0.83, -1.1, 1.25], "Si104": [1.33, -0.91, -1.23], "Si101": [-0.94, 1.73, -1.45], "O174": [-2.3, -0.56, 0.98], "O196": [2.52, -1.9, -0.6], "O169": [-1.13, 0.49, 3.06], "Si122": [0.42, 0.71, 3.35], "O179": [1.17, -0.73, 3.2], "Si89": [2.65, 0.26, -2.82], "Si131": [2.68, -2.98, 0.61], "O204": [2.9, -2.22, 2.02], "Si94": [0.2, 3.15, -2.87], "O201": [-0.38, -4.09, 2.5]}, "end, those over 0.1 Å from the start": {"H211": [0.14, 0.57, -0.15], "O144": [0.2, 0.89, -1.07], "O209": [0.74, -0.87, 0.28], "H210": [1.13, -1.26, 1.06], "Si104": [1.48, -1.07, -1.23], "Si101": [-1.05, 1.86, -1.52], "O174": [-2.24, -0.59, 1.0], "O171": [-1.51, 2.54, -0.12], "O173": [1.15, 1.63, 2.27], "O196": [2.57, -2.22, -0.72], "O169": [-1.13, 0.43, 3.12], "Si122": [0.43, 0.65, 3.37], "O179": [1.2, -0.78, 3.27], "O197": [3.02, 1.78, 0.34], "Si89": [2.66, 0.27, -2.78], "Si131": [2.72, -3.13, 0.61], "O204": [2.87, -2.22, 1.95], "Si134": [2.79, -1.02, 3.03], "Si94": [0.16, 3.22, -2.93], "O191": [1.48, -4.16, 0.79], "O201": [-0.39, -4.09, 2.52]}}, "other_routes_in_r²SCAN": ["Its top lies 0.04 eV over the given one's."], "run_times": ["r²SCAN relaxation in our DFT code (208 atoms): 37 s on 16 vCPUs (AMD EPYC).", "r²SCAN single point with a search for lower states in our DFT code, 4 runs (208 to 211 atoms): 97 to 538 s each on 16 vCPUs (AMD EPYC, Intel Xeon).", "sketches of the reaction's routes from a model of springs: 4 s on 2 vCPUs (AMD EPYC).", "searches for saddles and their ends with a learned potential, and not DFT (211 atoms): 32 s on one shared H100.", "r²SCAN single point in our DFT code, 2 runs (211 atoms): 31 to 99 s each on 16 vCPUs (Intel Xeon).", "r²SCAN relaxation of a reaction's end in our DFT code, 4 runs (211 atoms): 100 to 302 s each on 16 vCPUs (AMD EPYC, Intel Xeon, Intel Xeon 6975P-C).", "r²SCAN elastic band in our DFT code, 2 runs (211 atoms): 664 to 1,183 s each on 16 vCPUs (AMD EPYC, Intel Xeon).", "HSE06 relaxation in our DFT code (208 atoms): 221 s on 16 vCPUs (AMD EPYC).", "HSE06 single point with a search for lower states in our DFT code (208 atoms): 34 s on one H100.", "HSE06 relaxation of a reaction's end in our DFT code, 2 runs (211 atoms): 404 to 806 s each on 16 vCPUs (Intel Xeon).", "HSE06 elastic band in our DFT code (211 atoms): 1,187 s on 32 vCPUs (AMD EPYC).", "HSE06 single point with a search for lower states in our DFT code, 3 runs (211 atoms): 479 to 649 s each on 32 vCPUs (AMD EPYC, Intel Xeon).", "HISS single point with a search for lower states in our DFT code, 3 runs (211 atoms): 486 to 794 s each on 32 vCPUs (AMD EPYC, Intel Xeon).", "HISS single point with a search for lower states in our DFT code (208 atoms): 58 s on one H200.", "RPBE single point with a search for lower states in our DFT code, 4 runs (208 to 211 atoms): 51 to 138 s each on 16 vCPUs (AMD EPYC, Intel Xeon).", "r²SCAN+rVV10 single point with a search for lower states in our DFT code, 4 runs (208 to 211 atoms): 75 to 134 s each on 16 vCPUs (AMD EPYC, Intel Xeon).", "r²SCAN displacements of hydrogen in our DFT code, 3 runs (211 atoms): 93 to 285 s each on 16 vCPUs (AMD EPYC, AMD EPYC 9755, Intel Xeon)."]}